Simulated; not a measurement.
{"formula": "Ti6CoP2", "space_group": "P-62m", "property": "a calculation that gave no result", "of": {"calculation": "magnetocrystalline anisotropy", "settings": {"functional": "r2SCAN", "self-consistent": false}}, "method": {"name": "magnetocrystalline anisotropy, for the crystal as relaxed in r²SCAN", "program": "dft"}, "notes": ["The remaining notes are on the crystal's structure and ground state.", "r²SCAN puts the magnetic metals Cr, Fe and Co too low in energy beside many of their compounds, so one that has been made can seem unstable, most of all where that element is among its competing phases."], "caution": "The crystal's structure or ground state is in some doubt; see the notes after the results.", "structure": {"cell": {"a": 6.814, "c": 3.281}, "sites": [["Ti", "3f", 0.4144, 0, 0], ["Ti", "3g", 0.7466, 0, 0.5], ["Co", "1a", 0, 0, 0], ["P", "2d", "1/3", "2/3", 0.5]], "relaxed_in": "r²SCAN", "starting_structure": "a calculated one from the Open Quantum Materials Database"}, "ground_state": {"method": "r²SCAN", "program": "dft", "energy_above_hull_meV_per_atom": 51, "magnetic_order": "antiferromagnetic"}, "notes_on_the_results": {"notes": ["The anisotropy is not settled, since the spins' response to spin–orbit coupling could not be solved.", "The remaining notes are on the crystal's structure and ground state.", "DFT often gives a metal weak moments that the real one lacks, so this one's may not be real."]}, "run_times": {"this_calculation": ["r²SCAN single point with force-theorem magnetic anisotropy, stopped by an error (18 atoms, 192 k-points, spin-polarised): 2.4 min on 16 vCPUs (AMD EPYC)."]}}